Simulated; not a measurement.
{"formula": "AgScP2S6", "space_group": "P-31c", "property": "point defect", "of": {"defect": "interstitial H"}, "method": {"name": "HSE06 supercell at one k-point, with the atoms held where r²SCAN+rVV10 left them after a search in PBEsol, and corrected for its size", "program": "VASP 6.6.1, with our DFT code for the band gap and the permittivities, and pydefect 0.10.1 for the correction", "known_error": "Hydrogen's levels were 0.09 eV from measured ones on average in eight semiconductors."}, "notes": ["Charges from +1 to −1 were calculated, in a supercell of 60 atoms whose images lie 10.7 Å apart. There, at one mean-value k-point, away from Γ, VASP relaxed 13 defect structures with PBEsol, and then, with r²SCAN+rVV10, the best at each charge that the defect held. A relaxation stops, often at its first step in the second functional, once it is predicted to gain under 4 meV more in the first or 8 meV in the second, and that gain is counted. One that runs out of steps may have up to 50 meV left. The size correction (after Kumagai and Oba) uses a static permittivity of 5.4 to 12.4 by axis.", "Only its likeliest places were calculated, so a lower one may have been missed. Only the nearest neighbours are listed, so longer bonds may be left out.", "The remaining notes are on the crystal's structure and ground state.", "r²SCAN+rVV10 puts Cu's and Ag's filled d levels too high, so such a compound's gap is typically 0.6 to 1.1 eV too narrow, and can close."], "caution": "Some of these results are doubtful; see the notes after them.", "values": {"host_band_gap_eV": 2.96, "stable_charges": [1, -1], "transition_levels": [{"charges": "+1/-1", "above_valence_band_eV": 1.65, "below_conduction_band_eV": 1.31}]}, "structure": {"cell": {"a": 6.163, "c": 12.914}, "sites": [["Ag", "2c", "1/3", "2/3", 0.25], ["Sc", "2a", 0, 0, 0.25], ["P", "4f", "1/3", "2/3", 0.6644], ["S", "12i", 0.0303, 0.3383, 0.6209]], "relaxed_in": "r²SCAN+rVV10", "starting_structure": "a measured one from the Crystallography Open Database"}, "ground_state": {"method": "r²SCAN+rVV10", "program": "our DFT code", "energy_above_hull_meV_per_atom": 0, "magnetic_order": "none"}, "notes_on_the_results": {"notes": ["VASP then ran HSE06 on four of the defect's structures and on the perfect cell, with the atoms held. Those are the states that were stable in r²SCAN or might become so, and the hybrid hasn't tested any other charge. The valence-band top is the perfect cell's highest level, moved by r²SCAN's step from its k-point to the true top, and the gap of 3.0 eV is HSE06's by our DFT code.", "As the Fermi level rises through the gap, the defect's charge goes from +1 to −1. (+1/−1) lies 1.65 eV above the valence-band top and 1.31 eV below the conduction-band bottom. It takes more than one electron at once (negative U), and there the charge 0 lies 0.62 eV higher.", "Counting from the valence-band top, the study from r²SCAN+rVV10's energies, in the same gap, has (+1/−1) at 1.58 eV.", "At a charge of +1, it has 1 S at 1.38 Å. At a charge of −1, it has 1 P at 1.41 Å.", "HSE06 often makes so wide a gap too narrow, by a few tenths of an eV or, in the widest, by over 2 eV, so levels may lie further from one edge or both than is given, and one just inside the true gap may be missed."]}, "run_times": {"this_property": ["Our DFT code, r²SCAN single point, 2 runs (20 atoms): 9 s (32 k-points) and 14 s (108 k-points) on 4 vCPUs (AMD EPYC).", "Our DFT code, r²SCAN single point with band energies, 3 runs (20 atoms, 32 k-points): from 7 s (bands at 31 k-points) to 9 s (bands at 26 k-points) on 16 vCPUs (AMD EPYC), summing to 24 s.", "Our DFT code, r²SCAN single point with band energies (20 atoms, 75 k-points, bands at 4 k-points): 10 s on 4 vCPUs (AMD EPYC).", "Our DFT code, HSE06 single point with band energies (20 atoms, 32 k-points, bands at 4 k-points): 1.7 min on 16 vCPUs (AMD EPYC).", "Our DFT code, r²SCAN DFPT Γ-point phonons, permittivity and Born charges with their ground state (20 atoms, 48 k-points, further k-points of its own for the field's response): 64 s on 16 vCPUs (AMD EPYC).", "pydefect, finite-size charge corrections, 34 runs: 2 to 4 s each on 4 vCPUs (AMD EPYC), summing to 96 s.", "Its runs, timed or not, include those on the perfect crystal, and the semilocal search for the defect's structures."]}}